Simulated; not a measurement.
{"subject": "Segregation of Ru in place of Co to the Σ9 (221)[1-10] symmetric tilt boundary of CoSi2 (fluorite)", "series": ["Guests in place of Co at the Σ9 (221)[1-10] symmetric tilt boundary of CoSi2 (fluorite), in which the guest changes", "Ru in place of Co at the grain boundaries of CoSi2 (fluorite), in which the boundary changes"], "method": "Plane-wave PAW r²SCAN, at a cutoff of 510 eV, with no spin–orbit coupling, zero-point energy or entropy. The periodic cell has 252 sites and one guest for every 1.27 nm² of the boundary, 11.3 Å from its images. Its size is fixed, and its second boundary, whose atoms are held, is 12.5 Å away. The learned potential PET-MAD proposed forms at the boundary from 35 starts. r²SCAN relaxed 5 of those forms, mostly the likeliest to be lowest. The perfect crystal, in a cell of 96 sites, was searched likewise. Throughout, the perfect crystal included, the guest replaces one Co atom. It may prefer another sort of site, which isn't compared here. A guest beside a vacancy wasn't tried, and a large one may lie lower there. Relaxations ran to 0.015 eV/Å, looser than the program's default, on 4 k-points with a Gaussian smearing of 0.25 eV. Each energy is a single point on 20 k-points, at a smearing of 0.15 eV, with a search for lower electronic states, extrapolated to no smearing. In those the program solves a few k-points and interpolates to the rest, which isn't its default, and the search's trials take a coarser mesh. The other cells' meshes are about as dense. The other methods are such single points on r²SCAN's lowest structures, scaled to their own volume of CoSi2: PBEsol (390 eV, lengths × 0.9993) and RPBE (390 eV, lengths × 1.0144). Neighbours are an element's atoms up to 1.25 times as far as its nearest. A segregation energy is a form's energy less that of the guest's lowest form in the perfect crystal, so a negative one means that the boundary binds it. Whether the guest would dissolve or precipitate isn't tested.", "known_errors": "In our tests on 6 cases in conducting compounds, twice the area moved the lowest segregation energy by 0.03 eV on average (3% of the mean size, and at most 0.05 eV), and the change in the work of separation by 0.02 eV on average (2% of the mean size, and at most 0.03 eV). Harder searches on other potentials found a form over 0.05 eV lower, in the bulk or at the boundary, in 1 of 20 random cases, and on the faces in 1 of 20. The wider cells were of NiAl, RuAl and TiN, the searches were in those, ZrN and TaN, and neither had a silicide or an antisite. ", "lab_check": "Too few measurements could be compared to pass or fail our segregation energies in conducting compounds. Against the only one, a loosely measured free energy in NiAl, r²SCAN bound the guest too strongly, by 438% of the measured size.", "clean_boundary": {"method": "r²SCAN", "crystal": "fluorite", "sigma": 9, "disorientation_deg": 38.94, "energy_J_m2": 0.974, "excess_volume_A": 0.09, "work_of_separation_J_m2": 2.75, "roomiest_hole_radius_A": 2.41, "roomiest_hole_radius_in_the_bulk_A": 2.3, "repeat_in_coincidence_cells": 1, "found_by": "A search of 718 trials on interatomic potentials, ranked by the learned PET-MAD, varied the grains' slide, the boundary's number of atoms and its repeat, at the crystal's composition. r²SCAN relaxed the lowest candidates, and this is the lowest of those that ended soundly, or the simplest that ties with it. Another form lies within 3% of its energy."}, "in_the_perfect_crystal": [{"form": "in place of Co", "r²SCAN": {"site_without_the_guest": {"neighbours": "8 Si at a mean 2.30 Å", "Voronoi_volume_A3": 10.6}, "guest_to_neighbours_A": {"Si": [2.4, 2.4, 2.4, 2.4, 2.41, 2.41, 2.41, 2.41]}, "guest_Voronoi_volume_A3": 12.1, "largest_move_of_the_host_A": 0.11, "guest_Bader_charge_e": -1.62}}], "at_the_boundary": [{"form": "in place of Co, 2.1 Å from the plane (the roomiest site)", "such_places_per_nm2": 4.72, "r²SCAN": {"site_without_the_guest": {"neighbours": "7 Si at a mean 2.33 Å and 1 Co at a mean 2.78 Å", "Voronoi_volume_A3": 12.0}, "guest_to_neighbours_A": {"Si": [2.35, 2.35, 2.38, 2.48, 2.48, 2.51, 2.56, 2.85, 2.86], "Co": [2.71]}, "guest_Voronoi_volume_A3": 13.1, "largest_move_of_the_host_A": 0.14, "guest_Bader_charge_e": -1.2, "segregation_energy_eV": -0.8}}, {"form": "in place of Co, 0.4 Å from the plane", "such_places_per_nm2": 4.72, "r²SCAN": {"site_without_the_guest": {"neighbours": "7 Si at a mean 2.25 Å and 1 Co at a mean 2.78 Å", "Voronoi_volume_A3": 10.7}, "guest_off_that_site_A": 0.63, "guest_to_neighbours_A": {"Si": [2.27, 2.38, 2.47, 2.47, 2.51, 2.66, 2.66], "Co": [2.78, 3.12, 3.12]}, "guest_Voronoi_volume_A3": 14.3, "largest_move_of_the_host_A": 0.56, "guest_Bader_charge_e": -0.96, "segregation_energy_eV": -0.59}}, {"form": "in place of Co, 3.1 Å from the plane (the tightest site)", "such_places_per_nm2": 4.72, "r²SCAN": {"site_without_the_guest": {"neighbours": "8 Si at a mean 2.30 Å", "Voronoi_volume_A3": 10.5}, "guest_off_that_site_A": 0.42, "guest_to_neighbours_A": {"Si": [2.31, 2.35, 2.35, 2.35, 2.52, 2.52, 2.52, 2.67], "Co": [3.07, 3.07, 3.78, 3.78, 3.82, 3.83]}, "guest_Voronoi_volume_A3": 12.9, "largest_move_of_the_host_A": 0.5, "guest_Bader_charge_e": -1.4, "segregation_energy_eV": -0.37}}, {"form": "in place of Co, 1.4 Å from the plane", "such_places_per_nm2": 4.72, "r²SCAN": {"site_without_the_guest": {"neighbours": "8 Si at a mean 2.31 Å", "Voronoi_volume_A3": 10.7}, "guest_off_that_site_A": 0.44, "guest_to_neighbours_A": {"Si": [2.3, 2.34, 2.35, 2.42, 2.48, 2.51, 2.51, 2.68], "Co": [3.1, 3.72, 3.77, 3.78, 3.79, 3.8, 3.82, 3.85]}, "guest_Voronoi_volume_A3": 13.1, "largest_move_of_the_host_A": 0.39, "guest_Bader_charge_e": -1.46, "segregation_energy_eV": -0.22}}], "lowest_form": {"segregation_energy_eV": {"r²SCAN": -0.8, "PBEsol": -0.78, "RPBE": -0.66}, "agreement": "The methods agree on the sign. In r²SCAN, PBEsol and RPBE the boundary binds the guest. They span 0.14 eV, or 18% of the largest."}, "cohesion": {"method": "The cell is parted at the weakest cut that was found for the clean boundary (others may be as weak) by 13 Å of vacuum, with a dipole correction, and relaxed. The change in the work of separation is the guest's energy on the faces less that in its lowest form at the boundary (Rice and Wang's measure), so a positive one strengthens it and a negative one embrittles it. This is ideal brittle parting, with no plasticity, and it matters only as far as the guest gathers there. r²SCAN relaxed 4 of the potential's forms on the faces.", "lab_check": "Too few measurements could be compared to pass or fail our changes to cohesion in conducting compounds. r²SCAN had the right sign for 0 of 2 guests that mechanical tests find to strengthen NiAl's boundaries, or for 2 of 2 with the guest left where the cut finds it. No other compound was checked.", "with_the_guest_in_its_lowest_form_on_or_just_under_either_face": {"form": "1.1 Å beneath the outermost plane of a face that ends in Co and Si, though open to the vacuum, with one Co site left empty 2.5 Å away", "r²SCAN": {"site_without_the_guest": {"neighbours": "6 Si at a mean 2.29 Å"}, "guest_off_that_site_A": 2.55, "guest_to_neighbours_A": {"Si": [2.36, 2.36, 2.37, 2.42, 2.43, 2.43], "Co": [2.64, 2.64, 2.65]}, "largest_move_of_the_host_A": 0.21, "guest_Bader_charge_e": -0.83, "change_in_work_function_eV": -0.02, "segregation_energy_eV": -1.08}}, "with_the_guest_left_where_that_cut_finds_it": {"form": "in place of Co, 1.8 Å beneath the outermost plane of a face that ends in Co and Si, though open to the vacuum", "r²SCAN": {"site_without_the_guest": {"neighbours": "7 Si at a mean 2.29 Å"}, "guest_to_neighbours_A": {"Si": [2.37, 2.37, 2.37, 2.44, 2.46, 2.46, 2.46]}, "largest_move_of_the_host_A": 0.2, "guest_Bader_charge_e": -1.28, "change_in_work_function_eV": 0.0, "segregation_energy_eV": -0.58}, "change_in_work_of_separation_eV_per_guest": {"r²SCAN": 0.22, "PBEsol": 0.25, "RPBE": 0.17}}}, "structure": {"about": "The lowest form at the boundary, relaxed in r²SCAN, in Å, from the guest outwards. The boundary is normal to z.", "cell": [[11.276, 0.0, 0.0], [0.0, 11.276, 0.0], [0.0, 0.0, 24.979]], "atoms": "Ru 0.00 0.00 0.00; Si -1.97 -1.28 -0.06; Si 1.96 -1.29 -0.06; Si 0.00 2.18 0.94; Si -1.92 1.36 -0.80; Si 1.92 1.36 -0.80; Si 0.00 -1.87 -1.67; Si 0.00 0.65 -2.47; Co 0.01 0.77 2.60; Si -1.82 -0.45 2.15; Si 1.83 -0.45 2.15; Co 3.78 0.04 -0.19; Co -3.78 0.04 -0.19; Co -1.89 3.25 0.56; Co 1.89 3.25 0.56; Co -1.90 -3.12 -1.20; Co 1.89 -3.12 -1.20; Si -1.90 2.06 2.76; Si 1.91 2.06 2.76; Si 0.00 -1.15 3.81; Co 1.87 1.91 -2.96; Co -1.88 1.90 -2.96; Co -0.01 -1.22 -3.84; Si -1.89 -3.62 1.12; Si 1.89 -3.62 1.12; Si -3.75 2.08 0.85; Si 3.76 2.08 0.85; Si 0.00 -4.34 -0.83; Co -1.87 -2.39 3.27; Co 1.88 -2.39 3.27; Si 0.00 4.48 0.04; Si 3.77 -1.84 -1.67; Si -3.77 -1.84 -1.67; Si 3.76 0.65 -2.49; Co -3.74 0.69 2.51; Si -3.76 0.65 -2.49; Co 3.75 0.69 2.51; Si 1.88 3.82 -1.70; Si -1.88 3.82 -1.70; Si 0.01 -3.54 2.99; Si 1.88 -2.49 -3.44; Si -1.89 -2.49 -3.44; Si 1.87 0.04 -4.29; Si -1.88 0.04 -4.30; Si 0.00 3.16 -3.47; Si 0.00 1.32 4.73; Co 0.00 -4.93 1.33; Si -3.76 -1.17 3.80; Si 3.76 -1.17 3.80; Co 0.00 5.05 -2.16; Co 3.75 -1.22 -3.85; Co -3.76 -1.22 -3.85; Si -1.87 5.17 1.69; Si 1.88 5.17 1.69; Si 5.64 -1.24 -0.07; Si -3.77 -4.36 -0.83; Si 3.77 -4.36 -0.83; Si -3.77 4.46 0.04; Si 3.77 4.46 0.05; Si 5.64 1.34 -0.80; Si 1.88 -4.97 -2.59; Si -1.89 -4.97 -2.59; Si -3.75 -3.55 3.00; Co -1.89 2.57 5.05; Co 1.89 2.57 5.05; Si 3.76 -3.55 3.00; Si 3.75 3.16 -3.47; Si -3.76 3.16 -3.47; Co 0.00 -0.58 6.02; Si -5.63 -0.47 2.15; Si -0.01 -3.07 -5.21; Si 1.87 2.56 -5.18; Si -1.89 2.56 -5.18; Si -0.01 -0.59 -6.06; Si -1.88 -1.81 5.54; Si 1.88 -1.81 5.54; Si -3.76 1.31 4.67; Si 3.76 1.31 4.67; Si -1.88 4.43 3.93; Si 1.89 4.43 3.93; Co -3.76 -4.95 1.33; Co 3.77 -4.95 1.33; Co -5.64 3.22 0.57; Co 5.64 -3.10 -1.19; Si -5.63 2.02 2.74; Si -1.88 -4.28 4.64; Si 1.88 -4.28 4.64; Co 5.63 1.90 -2.97; Co 3.76 5.04 -2.16; Co -3.76 5.04 -2.16; Si 0.00 3.83 5.50; Si -1.88 0.69 6.43; Si 1.88 0.69 6.43; Co 1.87 -4.34 -4.81; Co -1.89 -4.34 -4.81; Si -5.64 -3.61 1.11; Co 1.87 0.67 -6.49; Co -1.89 0.67 -6.49; Co -0.01 3.82 -5.68; Co 0.00 -5.58 4.02; Co -5.63 -2.40 3.27; Si 5.64 3.81 -1.69; Si 5.63 -2.49 -3.44; Si -0.01 -5.59 -4.35; Si 5.63 0.04 -4.30; Co -3.76 -0.58 6.00; Co 3.76 -0.58 6.00; Si 3.75 -3.07 -5.21; Si -3.77 -3.07 -5.21; Si 3.75 -0.59 -6.07; Si -3.77 -0.59 -6.07; Si -0.01 1.90 -6.95; Si -3.76 3.82 5.51; Si 3.77 3.82 5.51; Si 0.00 -2.47 7.32; Co 3.75 3.82 -5.69; Co -3.77 3.82 -5.69; Si -5.64 5.15 1.69; Co -3.76 -5.58 4.04; Co -0.01 -2.46 -7.46; Co 3.76 -5.58 4.04; Si 5.64 -4.97 -2.58; Co -5.64 2.55 5.03; Co 1.88 -3.72 6.81; Co -1.88 -3.72 6.81; Si 3.75 -5.59 -4.35; Si -3.77 -5.59 -4.35; Si 0.00 -4.97 6.33; Si 5.63 2.56 -5.18; Si -5.64 -1.81 5.53; Si 3.75 1.90 -6.95; Si 1.87 -1.21 -7.82; Si -1.89 -1.21 -7.82; Si -3.77 1.90 -6.95; Si 1.87 -3.72 -6.99; Si -1.89 -3.72 -6.99; Si -5.63 4.43 3.92; Si 1.88 3.17 7.30; Si -1.88 3.17 7.30; Si 1.87 5.07 -6.16; Si -1.89 5.07 -6.16; Si 0.00 0.06 8.21; Si -5.64 -4.29 4.64; Si -5.64 0.69 6.42; Si 3.76 -2.46 7.31; Co 5.63 -4.34 -4.81; Si -3.76 -2.46 7.31; Co 5.63 0.67 -6.50; Co 3.75 -2.46 -7.46; Co -3.77 -2.46 -7.46; Co 0.00 4.44 7.69; Si 3.76 -4.97 6.34; Si -3.76 -4.97 6.34; Co 1.87 1.31 8.66; Co -1.88 1.31 8.66; Si 1.87 1.27 -8.69; Si -1.89 1.27 -8.69; Si -0.01 4.39 -7.85; Si 3.75 0.06 8.19; Si -3.76 0.06 8.19; Si -0.01 2.58 9.06; Co -0.01 2.50 -9.21; Co 5.64 -3.72 6.81; Si -0.01 -4.33 -8.57; Co 3.76 4.43 7.69; Co -3.77 4.43 7.69; Co -0.01 -1.82 9.54; Si 5.63 -1.21 -7.82; Si 5.63 -3.72 -6.99; Si 1.87 -3.07 9.03; Si -1.89 -3.07 9.03; Si 5.64 3.16 7.28; Si 3.75 4.39 -7.85; Si -3.77 4.39 -7.85; Si 5.63 5.07 -6.16; Si -0.01 -1.93 -9.75; Si 1.88 -5.59 8.15; Si -1.89 -5.59 8.15; Si 3.75 2.58 9.06; Si -3.77 2.58 9.06; Co 1.87 -0.60 -9.97; Co -1.89 -0.60 -9.97; Si 1.87 -0.56 10.00; Si -1.89 -0.56 10.00; Co 3.75 2.50 -9.21; Co -3.77 2.50 -9.21; Si 3.75 -4.33 -8.57; Co 1.87 -5.59 -8.46; Si -3.77 -4.33 -8.57; Co -1.89 -5.59 -8.46; Si -0.01 0.57 -10.32; Si 1.87 3.65 -9.49; Si -1.89 3.65 -9.49; Co 3.75 -1.81 9.53; Co 5.63 1.31 8.65; Co -3.77 -1.81 9.53; Si 5.63 1.27 -8.69; Si 3.75 -1.93 -9.75; Si -3.77 -1.93 -9.75; Si 3.75 0.57 -10.32; Si -3.77 0.57 -10.32; Si 5.63 -3.07 9.03; Si -0.01 5.05 9.91; Si 1.87 1.92 10.84; Si -1.89 1.92 10.84; Si 5.63 -5.59 8.15; Si -0.01 -3.73 10.80; Co 5.63 -0.60 -9.97; Si 5.63 -0.56 10.00; Co 5.63 -5.59 -8.46; Co 1.87 -4.96 10.34; Si 5.63 3.65 -9.49; Co -1.89 -4.96 10.34; Si 3.75 5.05 9.92; Co -0.01 3.18 11.31; Si -3.77 5.05 9.92; Si -0.01 -1.25 11.70; Si -0.01 -5.07 -10.81; Si 1.87 -1.99 -11.64; Si -1.89 -1.99 -11.64; Si -0.01 3.70 -11.38; Si 3.75 -3.73 10.80; Si -3.77 -3.73 10.80; Co -0.01 -3.13 -11.92; Co 3.75 3.18 11.31; Co -3.77 3.18 11.31; Si 3.75 -1.25 11.70; Si -3.77 -1.25 11.70; Si 5.63 1.92 10.84; Co 1.87 5.03 -11.16; Co -1.89 5.03 -11.16; Co 1.87 0.05 12.31; Co -1.89 0.05 12.31; Si -0.01 1.31 12.42; Si 3.75 -5.07 -10.81; Si -3.77 -5.07 -10.81; Si 3.75 3.70 -11.38; Si -3.77 3.70 -11.38; Si 1.87 4.43 11.67; Si -1.89 4.43 11.67; Co 5.63 -4.96 10.34; Co 3.75 -3.13 -11.92; Co -3.77 -3.13 -11.92; Si 3.75 1.31 12.42; Si -3.77 1.31 12.42; Si 5.63 -1.99 -11.64; Si 1.87 -4.37 -12.44; Si -1.89 -4.37 -12.44; Co 5.63 5.03 -11.16; Co 5.63 0.05 12.31; Si 5.63 4.43 11.67; Si 5.63 -4.37 -12.44"}, "run_times": ["relaxations with the learned potential PET-MAD, which propose the guest's sites, 3 runs (96 to 252 atoms): 43 to 408 s each on 16 vCPUs (AMD EPYC, Intel Xeon).", "r²SCAN relaxation, 4 runs (96 atoms): 67 to 154 s each on 8 vCPUs (AMD EPYC, Intel Xeon).", "r²SCAN single point, with a search for lower electronic states, in the DFT code, 2 runs (96 atoms): 477 to 829 s each on 8 vCPUs (AMD EPYC, Intel Xeon).", "PBEsol stresses of the perfect crystal, for its lattice, in the DFT code (3 atoms): 6 s on 16 vCPUs (AMD EPYC).", "PBEsol single point, with a search for lower electronic states, in the DFT code, 2 runs (96 atoms): 176 to 256 s each on 8 vCPUs (AMD EPYC, AMD EPYC 9755).", "RPBE stresses of the perfect crystal, for its lattice, in the DFT code (3 atoms): 6 s on 16 vCPUs (AMD EPYC).", "RPBE single point, with a search for lower electronic states, in the DFT code, 2 runs (96 atoms): 163 to 262 s each on 8 vCPUs (AMD EPYC, AMD EPYC 9755).", "r²SCAN relaxation (252 atoms): 13 s on one H200.", "r²SCAN relaxation, 9 runs (252 atoms): 203 to 792 s each on 16 vCPUs (AMD EPYC, AMD EPYC 9755, Intel Xeon, Intel Xeon 6975P-C).", "r²SCAN relaxation, 6 runs (252 atoms): 15 to 18 s each on one H100.", "r²SCAN single point, with a search for lower electronic states, in the DFT code, 2 runs (252 atoms): 66 to 96 s each on one H200.", "r²SCAN single point, with a search for lower electronic states, in the DFT code, 7 runs (252 atoms): 66 to 110 s each on one H100.", "PBEsol single point, with a search for lower electronic states, in the DFT code, 3 runs (252 atoms): 36 to 47 s each on one H100.", "PBEsol single point, with a search for lower electronic states, in the DFT code, 2 runs (252 atoms): 31 to 41 s each on one H200.", "RPBE single point, with a search for lower electronic states, in the DFT code, 3 runs (252 atoms): 38 to 54 s each on one H100.", "RPBE single point, with a search for lower electronic states, in the DFT code, 2 runs (252 atoms): 40 to 48 s each on one H200."]}